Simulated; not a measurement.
{"formula": "Ba8Pd4Pt", "space_group": "R-3m", "property": "Bader charges", "method": {"name": "r²SCAN, with Bader's analysis of the density", "program": "our DFT code", "known_error": "In our tests on over 100 crystals, our DFT code's and VASP's mean charges of an element differed by 0.01 e in the median, and by about 0.3 e at most, in perchlorates, where our DFT code's match a calculation with all the electrons."}, "notes": ["Sites are numbered by element in the order of the structure's list, and are given only where an element's atoms differ by 0.05 e or more.", "A Bader charge is not an oxidation state: in a salt it's usually smaller, and in an alloy it also counts how the atoms share the space.", "Our own script averages the atoms' charges, and gives any maximum of the density on a bond between two like atoms of a non-metal or metalloid to those atoms.", "The values leave out spin–orbit coupling."], "caution": "Some of these results are doubtful; see the notes after them.", "structure": {"cell": {"a": 9.169, "c": 22.208}, "sites": [["Ba", "6c", 0, 0, 0.2562], ["Ba", "18h", 0.1615, 0.8385, 0.5862], ["Pd", "3a", 0, 0, 0], ["Pd", "9e", 0.5, 0, 0], ["Pt", "3b", 0, 0, 0.5]], "relaxed_in": "r²SCAN", "starting_structure": "a calculated one from the Alexandria database"}, "values": {"mean_charges_e": null}, "ground_state": {"method": "r²SCAN", "program": "our DFT code", "energy_above_hull_meV_per_atom": 30, "magnetic_order": "ferromagnetic", "kind_of_order_is_decided_in_this_method": false}, "notes_on_the_results": {"notes": ["A run for this analysis departs from the ground state's: a moment differs by 0.53 μB. So one of the two isn't converged, or they are in different states. For that reason its figures, which follow, don't count as the crystal's values.", "Bader charges, in e, as each element's mean: Ba +0.95, Pd −1.49 and Pt −1.66.", "Where an element's atoms differ, their charges by site are: Ba1 +0.75, Ba2 +1.02, Pd1 −1.55 and Pd2 −1.47.", "The atoms' regions have mean volumes, in Å³, of: Ba 41.0, Pd 41.7 and Pt 44.3.", "The remaining notes are on the crystal's structure and ground state.", "The magnetic order is undecided, since no order with opposed spins was tried. DFT often gives a metal weak moments that the real one lacks, so this one's may not be real."]}, "run_times": {"this_property": ["Our DFT code, r²SCAN single point with Bader charges (13 atoms, 6×6×6 k-mesh, spin-polarised): 90 s on 16 vCPUs (AMD EPYC)."]}}